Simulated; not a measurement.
{"material": "amorphous Ge₁₄Sb₆Te₈₀", "family": "selector and phase-change alloys", "design": {"base": "Te", "second": "Sb", "second_percent": 6, "third": "Ge", "third_percent": 14, "fourth": null, "fourth_percent": 0}, "nominal_atomic_percent": {"Ge": 14.0, "Sb": 6.0, "Te": 80.0}, "method": "One cell of this glass, which learned potentials quenched from the melt and DFT then relaxed. One cell's values scatter about the glass's. The melts were cooled under a load, which was chosen to bring six trial glasses near their measured densities. So fast a quench leaves more disorder than a real glass has, and the composition may really crystallise or unmix. VASP then calculated the cells in r²SCAN+rVV10 at one k-point, without spin. A cell counts as relaxed if no force is over 0.15 eV/Å. A learned potential proposes how the ions follow a strain or a field, and directions in which it slides are pinned. That can leave one cell's modulus a fifth too high. The moduli are Voigt's averages, an upper bound. Neighbours are counted within 0.4 Å of the sum of their covalent radii but not across four-membered rings, and their means are over the atoms. The mean bond length averages each kind of bond's median. The formation energy is from the elements' crystals and molecules, whose runs had their own cutoff and k-meshes, with no correction. The electrons' responses are plain r²SCAN's. The spectrum is of independent electrons on a finer mesh, with the empty bands raised by HSE06's shift. Tauc's line is fitted where α is 100,000 to 400,000 per cm. The index is at 1550 nm, from that spectrum alone. The index leaves out the defects' absorption, below the Tauc gap or under 0.25 eV in r²SCAN. A nearly gapless cell's index can be a fifth from the others'.", "check_against_measurements": {"summary": "Against measurements on chalcogenide films and glasses, this method's mean error, and its root-mean-square error in a change, were: density 3% low and 4% (32 cases, and 1 with no value); Young's modulus 14% low and 20% (32 cases); index 7% high and 11% (18 cases); dielectric constant κ 4% high and 24% (8 cases, and 2 with no value); Tauc gap 22% low and 29% (27 cases). Over amorphous materials of all sorts, they were 1% high and 2% for 50 bond lengths, and 1% high and 13% for 53 coordination numbers. Between like materials the Tauc gap did no better than predicting no change. There were too few cases to judge dielectric constant κ. No formation energy or thermal conductivity was compared.", "properties": {"density": {"bar": "met", "least_change_taken_as_resolved": "10%"}, "Young's modulus": {"bar": "missed, with an error in a change of 20%, against a bar of 13% and 44% for predicting no change", "least_change_taken_as_resolved": "22%"}, "refractive index": {"bar": "missed, with an error in a change of 11%, against a bar of 3.5% and 22% for predicting no change", "least_change_taken_as_resolved": "13%"}, "mean bond length": {"bar": "missed, with an error in a change of 2.7% among films, against a bar of 2% and 22% for predicting no change", "least_change_taken_as_resolved": "4%"}, "mean coordination number": {"bar": "missed, with an error in a change of 13% (15% among films), against a bar of 10% and 69% for predicting no change", "least_change_taken_as_resolved": "17%"}}, "failed": {"Tauc gap, between like materials": "an error in a change of 29%, against a bar of 9% and 24% for predicting no change"}}, "atoms_in_the_cell": {"Ge": 14, "Sb": 6, "Te": 80}, "density_g_per_cm3": 5.521, "youngs_modulus_gpa": 19.138, "mean_coordination": 2.5, "mean_bond_length_angstrom": 2.762, "formation_energy_ev_per_atom": 0.069, "refractive_index": 4.573, "tauc_gap_ev": 0.708, "bulk_modulus_gpa": 15.17, "shear_modulus_gpa": 7.419, "hse06_gap_between_levels_at_gamma_ev": 0.428, "failures": ["It gave no response to a field. Its gap in r²SCAN is under 0.25 eV, which is too narrow for a finite field."], "structure_from_the_learned_potential": {"cubic_cell_side_angstrom": 15.179, "positions_angstrom": {"Ge": [[10.711, 12.805, 14.305], [5.625, 5.639, 4.872], [13.112, 11.088, 6.665], [6.409, 13.807, 3.932], [7.382, 5.059, 6.47], [2.061, 13.897, 11.467], [8.723, 13.973, 11.461], [11.561, 14.19, 7.829], [6.329, 5.755, 8.622], [9.683, 10.459, 8.675], [2.057, 10.742, 9.118], [8.928, 14.798, 1.71], [5.61, 2.064, 4.91], [3.099, 8.341, 15.169]], "Sb": [[14.324, 5.686, 1.652], [3.571, 11.402, 2.782], [3.355, 4.485, 0.651], [4.524, 11.176, 13.042], [6.543, 8.865, 0.982], [14.481, 3.229, 5.024]], "Te": [[0.875, 10.377, 2.433], [2.096, 10.643, 14.572], [10.978, 5.722, 11.097], [10.397, 1.669, 13.535], [5.414, 12.991, 9.508], [9.813, 11.23, 1.093], [8.589, 7.52, 3.639], [5.502, 4.64, 13.921], [13.405, 12.616, 8.738], [2.538, 14.642, 2.88], [4.838, 7.955, 5.644], [11.552, 14.172, 1.307], [10.374, 4.527, 8.594], [12.098, 4.807, 3.284], [8.801, 14.583, 4.424], [11.705, 8.994, 7.537], [12.461, 6.645, 14.16], [8.184, 14.797, 13.862], [4.657, 14.882, 5.56], [3.25, 5.832, 11.036], [12.057, 2.603, 6.831], [1.161, 1.405, 6.239], [0.148, 9.987, 5.775], [14.415, 12.598, 1.972], [13.636, 9.104, 15.073], [8.517, 5.706, 12.354], [0.245, 5.471, 6.411], [6.178, 11.55, 0.122], [9.195, 8.891, 14.765], [5.841, 2.267, 2.238], [10.365, 6.893, 1.331], [13.603, 7.709, 4.319], [9.959, 9.769, 4.674], [6.287, 5.387, 2.396], [4.59, 10.271, 9.205], [12.06, 12.246, 4.616], [3.899, 3.839, 5.652], [7.568, 9.359, 7.664], [12.82, 3.664, 13.24], [5.096, 1.912, 13.425], [10.443, 10.221, 11.161], [1.529, 6.352, 14.599], [7.82, 2.521, 6.252], [2.412, 2.272, 14.31], [7.705, 11.586, 11.3], [1.427, 12.28, 7.065], [5.633, 14.664, 1.564], [12.127, 9.504, 2.776], [14.552, 3.169, 0.218], [0.146, 0.884, 9.276], [1.559, 3.439, 9.892], [9.317, 12.832, 7.673], [1.254, 4.587, 3.223], [11.35, 14.157, 11.503], [0.133, 14.652, 4.47], [6.467, 11.231, 4.068], [8.955, 3.538, 14.985], [5.294, 7.952, 13.766], [0.898, 11.574, 11.277], [12.024, 2.181, 2.169], [3.961, 6.834, 8.257], [9.714, 6.145, 6.319], [11.552, 1.012, 9.488], [14.64, 4.945, 9.044], [3.899, 13.94, 13.303], [0.831, 8.466, 8.724], [12.854, 11.176, 13.464], [3.057, 14.634, 9.165], [0.974, 14.226, 0.558], [1.261, 7.74, 11.403], [3.877, 11.458, 5.641], [7.66, 0.323, 9.641], [12.093, 0.081, 5.501], [3.766, 8.408, 2.534], [0.04, 0.241, 12.037], [5.545, 3.647, 9.908], [12.92, 9.061, 10.086], [9.211, 2.301, 2.353], [7.715, 7.533, 9.945], [7.86, 2.741, 11.16]]}}, "structure_relaxed_by_dft": {"cubic_cell_side_angstrom": 15.32, "positions_angstrom": {"Ge": [[10.756, 13.21, 14.823], [5.724, 5.578, 5.087], [13.226, 10.987, 6.678], [6.467, 13.868, 3.684], [7.419, 4.885, 6.707], [1.838, 14.069, 11.59], [9.161, 14.048, 11.352], [11.814, 14.263, 7.669], [6.251, 5.425, 8.871], [9.674, 10.535, 8.685], [2.045, 10.768, 9.233], [9.135, 0.037, 1.734], [5.634, 1.999, 4.804], [3.227, 8.329, 0.238]], "Sb": [[14.794, 5.934, 1.586], [3.477, 11.27, 2.925], [3.594, 4.377, 0.735], [4.3, 11.415, 13.226], [6.636, 9.331, 1.046], [14.765, 3.214, 4.97]], "Te": [[0.663, 10.349, 2.514], [2.156, 10.674, 15.077], [11.123, 6.05, 10.897], [10.93, 2.146, 13.597], [5.523, 13.014, 9.612], [9.84, 11.579, 1.36], [8.559, 7.339, 3.794], [5.672, 4.638, 14.074], [13.494, 12.543, 8.705], [2.686, 14.58, 2.781], [4.913, 7.895, 5.87], [11.785, 14.756, 1.37], [10.52, 4.333, 8.818], [12.366, 5.102, 3.195], [8.874, 14.594, 4.277], [11.637, 9.008, 7.509], [12.566, 7.344, 14.414], [8.704, 14.703, 13.852], [4.704, 14.929, 5.371], [3.09, 5.722, 11.221], [12.077, 2.536, 6.599], [1.205, 1.305, 6.225], [0.136, 9.856, 5.862], [14.47, 12.643, 2.034], [13.55, 9.88, 14.972], [8.736, 5.94, 12.393], [0.301, 5.448, 6.472], [6.37, 11.864, 15.089], [9.28, 9.286, 15.182], [5.921, 2.294, 2.156], [10.762, 7.088, 1.504], [13.707, 7.736, 4.768], [9.602, 9.682, 5.233], [6.499, 5.376, 2.624], [4.62, 10.313, 9.488], [12.23, 12.078, 4.564], [3.945, 3.743, 5.721], [7.65, 9.524, 7.349], [12.956, 4.056, 13.281], [5.171, 1.939, 13.44], [10.376, 9.879, 11.091], [1.75, 6.363, 14.733], [7.877, 2.378, 6.101], [2.554, 2.275, 14.5], [7.736, 11.82, 11.019], [1.465, 12.29, 7.146], [5.664, 14.795, 1.359], [12.098, 9.5, 3.195], [14.747, 3.476, 0.091], [0.074, 0.738, 9.245], [1.39, 3.602, 10.167], [9.51, 13.018, 7.693], [1.408, 4.669, 3.258], [11.793, 14.355, 11.361], [0.27, 14.652, 4.437], [6.417, 11.309, 3.956], [8.959, 3.483, 14.994], [5.42, 8.054, 14.135], [0.904, 11.652, 11.395], [12.188, 2.626, 1.906], [4.005, 6.782, 8.424], [9.786, 5.916, 6.59], [12.016, 1.063, 9.245], [14.67, 5.02, 9.076], [3.553, 14.116, 13.565], [0.77, 8.471, 8.973], [12.623, 11.933, 13.377], [2.851, 15.207, 9.501], [1.042, 14.023, 0.465], [1.214, 7.738, 11.661], [3.905, 11.529, 5.748], [8.034, 0.321, 9.613], [12.28, 0.044, 5.316], [3.64, 8.285, 2.818], [15.129, 0.259, 12.112], [5.368, 3.307, 10.13], [12.988, 9.222, 10.184], [9.401, 2.676, 2.387], [7.205, 7.238, 10.517], [7.811, 2.615, 11.258]]}}, "run_times": ["melt and quench on a learned NEP in LAMMPS, and an anneal on PET-MAD-S 1.6, 6 runs (100 atoms): 606 to 1,105 s each on 4 vCPUs (AMD EPYC, Intel Xeon).", "r²SCAN+rVV10 relaxation in VASP, 6 runs (100 atoms): 718 to 5,359 s each on 16 vCPUs (AMD EPYC, Intel Xeon).", "a step, with no result, 3 runs: 61 to 145 s each on 16 vCPUs (AMD EPYC, Intel Xeon).", "r²SCAN+rVV10 elastic constants in VASP, 5 runs (100 atoms): 1,335 to 2,289 s each on 16 vCPUs (AMD EPYC).", "HSE06 levels in VASP, 3 runs (100 atoms): 166 to 254 s each on 16 vCPUs (AMD EPYC, Intel Xeon).", "r²SCAN optical spectrum in VASP, 3 runs (100 atoms): 735 to 1,233 s each on 16 vCPUs (AMD EPYC)."]}